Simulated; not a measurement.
{"formula": "PtCuZn3Sn2", "space_group": "P6_3/mmc", "property": "relaxed structure and formation energy", "method": {"name": "r²SCAN", "program": "dft", "known_error": "On alloys and other crystals with few anions or none in our tests, it missed measured formation enthalpies by 0.05 eV per atom and volumes by 1.5% on average. Its competing phases and elements may have used any of our builds. Put on one zero, their energies agreed within 0.13 meV per atom in nine of ten, but about one magnetic run in fifty ended in another state."}, "notes": ["A learned potential took the relaxation's first steps, and DFT finished it. No distortion of lower symmetry was looked for, except any that an order of spins or orbitals brings, so the crystal may be unstable against one.", "The values with spin–orbit coupling rest on a further run, with no atom moved. All the others leave it out.", "The hull is built from a list of measured and predicted phases of these elements, in the same method. Most of those were relaxed by a learned potential and then loosely by DFT, which in a few left the potential's cell as it was.", "In our tests the cohesive energies of 22 transition metals missed by 0.4 eV per atom on average, and a compound carries its elements' errors in proportion.", "The states at the Fermi level are averaged over about 0.1 eV.", "A label such as Zn1 counts that element's sites, in the structure's order.", "The formation energy is relative to fcc Pt, fcc Cu, hcp Zn and grey Sn.", "Our list of phases has no other structure of this formula, so none was compared.", "r²SCAN puts grey tin, the reference for Sn, about 0.1 eV per atom too far below white tin, the metal (against the real difference in Mehl et al., arXiv:2010.07168). So a metal's formation energy can be about 0.1 eV too high for each Sn atom, as our fit to measured intermetallics also finds, with a wide scatter. That changes its energy above the hull only where elemental Sn is a competing phase."], "values": {"formation_energy_eV_per_atom": -0.231, "energy_above_hull_meV_per_atom": 49, "cohesive_energy_eV_per_atom": 3.16, "band_gap_eV": 0.0, "states_at_fermi_level_per_eV_per_atom": 0.25, "unenhanced_sommerfeld_coefficient_mJ_per_K2_per_mol_of_atoms": 0.59, "density_g_per_cm3": 9.34, "volume_Å3_per_atom": 17.57, "magnetic_order": "none", "formation_energy_with_spin_orbit_eV_per_atom": -0.224, "band_gap_with_spin_orbit_eV": 0.0, "states_at_fermi_level_with_spin_orbit_per_eV_per_atom": 0.24, "dimensions_of_bonding": 3, "is_polar": false, "nearest_neighbours_Å": {"Zn–Zn": 2.44, "Cu–Zn": 2.48, "Pt–Zn": 2.63, "Cu–Sn": 2.71}, "neighbours": {"Pt": "2 Zn at 2.63 Å and 6 Sn at 2.73 Å", "Cu": "9 Zn (3 at 2.48 and 6 at 2.76 Å) and 2 Sn at 2.71 Å", "Zn1": "3 Cu at 2.48 Å and 6 Zn at 2.76 Å", "Zn2": "4 Zn (1 at 2.44 and 3 at 2.76 Å), 1 Pt at 2.63 Å, 3 Cu at 2.76 Å and 3 Sn at 2.89 Å", "Sn": "1 Cu at 2.71 Å, 3 Pt at 2.73 Å, 3 Zn at 2.89 Å and 3 Sn at 3.37 Å"}, "lowest_mixture_of_other_formulas": [{"formula": "Pt2Zn3Sn2", "space_group": "P6_3/mmc", "share_of_atoms": 0.5, "formation_energy_eV_per_atom": -0.471, "structure_is_from": "the Materials Project"}, {"formula": "Cu5Zn8", "space_group": "I-43m", "share_of_atoms": 0.342, "formation_energy_eV_per_atom": -0.126, "structure_is_from": "the Materials Project"}, {"formula": "Sn", "share_of_atoms": 0.143}, {"formula": "Cu3Zn", "space_group": "Pm-3m", "share_of_atoms": 0.015, "formation_energy_eV_per_atom": -0.076, "structure_is_by_analogy": true}], "energy_above_that_mixture_meV_per_atom": 49}, "structure": {"cell": {"a": 4.295, "c": 15.398}, "sites": [["Pt", "2a", 0, 0, 0], ["Cu", "2c", "1/3", "2/3", 0.25], ["Zn", "2d", "1/3", "2/3", 0.75], ["Zn", "4e", 0, 0, 0.1706], ["Sn", "4f", "1/3", "2/3", 0.0743]], "relaxed_in": "r²SCAN", "before_relaxation": {"source": "a calculated one, made by putting other elements into a structure from the Materials Project or the Crystallography Open Database and relaxing it with the learned potential PET-OMat", "space_group": "P6_3/mmc", "cell": {"a": 4.354, "c": 15.576}, "sites": [["Pt", "2a", 0, 0, 0], ["Cu", "2c", "1/3", "2/3", 0.25], ["Zn", "2d", "1/3", "2/3", 0.75], ["Zn", "4e", 0, 0, 0.1692], ["Sn", "4f", "1/3", "2/3", 0.0742]]}}, "notes_on_the_results": {"notes": ["No lower state came from starting with parallel spins."]}, "run_times": {"relaxation_and_ground_state": ["The learned potential PET-MAD, first guess at the structure, which DFT may not use (14 atoms): 15 s on 4 vCPUs (AMD EPYC).", "r²SCAN single point, 5 runs (14 atoms): from 12 s (192 k-points, light settings) to 33 s (576 k-points) on 4 vCPUs, summing to 99 s.", "r²SCAN relaxation (14 atoms, 243 k-points, 4 steps): 9 s on 16 vCPUs (AMD EPYC).", "r²SCAN single point with band energies (14 atoms, 243 k-points, bands at 101 k-points): 15 s on 16 vCPUs (AMD EPYC).", "r²SCAN single point with density of states (14 atoms, 98 k-points, 784-point k-mesh for the density of states): 26 s on 4 vCPUs (AMD EPYC).", "r²SCAN+SOC single point with density of states (14 atoms, 98 k-points, 784-point k-mesh for the density of states): 70 s on 16 vCPUs (Intel Xeon).", "Together these used 34 vCPU-minutes."]}}